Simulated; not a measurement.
{"formula": "KLiHgSe2", "space_group": "C2/m", "property": "spin–orbit splittings at the band edges", "method": {"name": "r²SCAN with spin–orbit coupling", "program": "dft", "known_error": "In our tests on 11 semiconductors with no atom heavier than tellurium, r²SCAN's split-off energies were typically 5% under the measured ones (in Carrier and Wei, arXiv:cond-mat/0403409), while its gaps are usually too narrow, and its spin splittings have had only one test against measurement (Sakano et al., arXiv:1205.3005)."}, "notes": ["The bands, and so the gap, were made self-consistent with spin–orbit coupling, with no atom moved.", "The crystal has an inversion, which with time reversal keeps every level twofold, so no band's spins are split.", "The remaining notes are on the crystal's structure and ground state.", "Without spin–orbit coupling, a narrow gap in r²SCAN+rVV10 of a compound of Sb, Te, Hg or Tl can be too wide as well as too narrow."], "caution": "Some of these results are doubtful; see the notes after them.", "values": {"r²SCAN_gap_without_the_coupling_eV": 1.18, "r²SCAN_gap_with_the_coupling_eV": 1.1, "valence_top_at": "Γ", "conduction_bottom_at": "Γ", "valence_spin_splitting_meV": 0, "valence_spin_splitting_coefficient_α_eV_Å": 0, "conduction_spin_splitting_meV": 0, "conduction_spin_splitting_coefficient_α_eV_Å": 0}, "structure": {"cell": {"a": 13.378, "b": 4.358, "c": 9.464, "beta": 98.87}, "sites": [["K", "4i", 0.1592, 0, 0.1757], ["Li", "4i", 0.1716, 0, 0.5671], ["Hg", "4i", 0.4498, 0, 0.2967], ["Se", "4i", 0.1345, 0, 0.8297], ["Se", "4i", 0.3653, 0, 0.5686]], "relaxed_in": "r²SCAN+rVV10", "starting_structure": "a calculated one from the Alexandria database"}, "ground_state": {"method": "r²SCAN+rVV10", "program": "dft", "energy_above_hull_meV_per_atom": 29, "magnetic_order": "none"}, "notes_on_the_results": {"notes": ["Without the coupling, the valence edge at Γ has three levels within 477 meV. With it, the second pair of levels there lies 140 meV lower than the first, and the third 593 meV lower. The closest fit to one threefold level has a split-off energy of 268 meV. That doesn't count as a value, since levels so far apart may be unrelated, and fit by chance.", "Without the coupling, the conduction edge isn't a threefold level that lies clear of the other bands, so it gets no split-off energy.", "The remaining notes are on the crystal's structure and ground state.", "The crystal lies 29 meV per atom above another structure of this formula, one from Alexandria in space group I-4m2."]}, "run_times": {"this_property": ["r²SCAN single point, 2 runs (10 atoms): 11 s (48 k-points) and 24 s (162 k-points) on 4 vCPUs (Intel Xeon).", "r²SCAN single point with band energies (10 atoms, 48 k-points, bands at 85 k-points): 11 s on 16 vCPUs (Intel Xeon).", "r²SCAN single point with band energies, 2 runs (10 atoms, 48 k-points): 17 s (bands at 8 k-points) and 23 s (bands at 17 k-points) on 4 vCPUs (Intel Xeon).", "r²SCAN+SOC single point with band energies (10 atoms, 48 k-points, with a search for the band edges over many further k-points): 18 s on 16 vCPUs (Intel Xeon).", "Together these used 13 vCPU-minutes."]}}